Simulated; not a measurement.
{"formula": "BaAg(CO3)2", "space_group": "C2/c", "property": "Bader charges", "method": {"name": "r²SCAN, with Bader's analysis of the density", "program": "our DFT code", "known_error": "In our tests on over 100 crystals, our DFT code's and VASP's mean charges of an element differed by 0.01 e in the median, and by about 0.3 e at most, in perchlorates, where our DFT code's match a calculation with all the electrons."}, "notes": ["Sites are numbered by element in the order of the structure's list, and are given only where an element's atoms differ by 0.05 e or more.", "A Bader charge is not an oxidation state: in a salt it's usually smaller, and in an alloy it also counts how the atoms share the space.", "Our own script averages the atoms' charges, and gives any maximum of the density on a bond between two like atoms of a non-metal or metalloid to those atoms.", "The remaining notes are on the crystal's structure and ground state.", "r²SCAN can choose the wrong magnetic order, or give one to a crystal that really has none."], "caution": "The crystal's structure or ground state is in some doubt; see the notes after the results.", "values": {"mean_charges_e": {"Ag": 1.05, "Ba": 1.7, "C": 2.35, "O": -1.24}, "charges_of_unlike_sites_e": {"O1": -1.32, "O2": -1.24, "O3": -1.16}, "mean_basin_volumes_Å3": {"Ag": 16.6, "Ba": 22.8, "C": 3.0, "O": 14.0}}, "structure": {"cell": {"a": 8.801, "b": 9.306, "c": 6.507, "beta": 104}, "sites": [["Ag", "4e", 0, 0.1065, 0.25], ["Ba", "4e", 0, 0.6662, 0.25], ["C", "8f", 0.2224, 0.3682, 0.3239], ["O", "8f", 0.1383, 0.5775, -0.0655], ["O", "8f", 0.1383, 0.0863, 0.6731], ["O", "8f", 0.1776, 0.2566, 0.201]], "relaxed_in": "r²SCAN", "starting_structure": "a calculated one from the Alexandria database"}, "ground_state": {"method": "r²SCAN", "program": "our DFT code", "energy_above_hull_meV_per_atom": 34, "magnetic_order": "antiferromagnetic"}, "notes_on_the_results": {"notes": ["The remaining notes are on the crystal's structure and ground state.", "The crystal's relaxation moved far from the starting structure.", "Without a U, the gap in r²SCAN of a compound with moments on an open d shell can be several times too narrow."]}, "run_times": {"this_property": ["Our DFT code, r²SCAN single point with Bader charges (40 atoms, 80 k-points, spin-polarised): 61 s on 16 vCPUs (AMD EPYC)."]}}